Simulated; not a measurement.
{"formula": "C12H17Cl3N2Pd", "space_group": "P-1", "property": "orbital make-up of the electronic states", "method": {"name": "r²SCAN+rVV10, with Löwdin's projections of the states", "program": "our DFT code", "known_error": "In our tests on 61 crystals, our DFT code and VASP agreed within 0.05 eV on a centre and 1 point on a share nine times in ten, but another choice of orbitals often changes a share by 10 to 60% of itself, and typically moves a centre by 0.1 eV, or by 0.3 for an early metal's d and 0.7 for a metal's p."}, "notes": ["Our DFT code projects the states on free atoms' orbitals, made orthogonal by Löwdin's method, and our own script averages over energy, so counts and shares are approximate.", "A shell's centre is the mean energy of the middle 80% of its filled states, over all its element's atoms, and its marks are the means around their 10% and 90% points. Its count includes its share of the bonds, so a formally empty shell has one too.", "What a shell has below the lowest energy that is counted, as in the 2s bands of N, O and F, is left out, so its count can be short.", "Energies are from the valence-band top, and states are counted down to −12 eV. A shell may have gaps between its marks, so its centre is a mean and needn't be a level. Weight in a distant band can pull a mark far out, and the centre too.", "The shares of the highest filled and the lowest empty state are means over any states that are degenerate with them. Those within 0.3 eV can differ, since a flatter band nearby can outweigh that state.", "The rest of the states lies in shells that aren't named, such as most elements' outer s, or in no orbital, as between the atoms. Most metals' empty p shells aren't projected on, so their neighbours' counts and shares take in part of that weight.", "The remaining notes are on the crystal's structure and ground state.", "In a crystal of molecules, the gap in r²SCAN+rVV10 was typically 35 to 45% narrower than by G₀W₀ in our tests."], "values": {"filled_shells": {"N 2p": {"electrons_per_atom": 3.3, "centre_eV": -4.92, "lower_mark_eV": -8.7, "upper_mark_eV": -1.3}, "H 1s": {"electrons_per_atom": 0.7, "centre_eV": -5.29, "lower_mark_eV": -9.7, "upper_mark_eV": -2.7}, "Pd 4d": {"electrons_per_atom": 8.8, "centre_eV": -1.29, "lower_mark_eV": -4.1, "upper_mark_eV": -0.1}, "C 2p": {"electrons_per_atom": 2.9, "centre_eV": -4.98, "lower_mark_eV": -9.0, "upper_mark_eV": -1.7}, "Cl 3p": {"electrons_per_atom": 5.4, "centre_eV": -1.91, "lower_mark_eV": -4.7, "upper_mark_eV": -0.2}}, "shares_within_0.3_eV_of_the_valence_band_top_percent": {"Pd 4d": 52, "Cl 3p": 34, "C 2p": 6, "N 2p": 3, "H 1s": 1, "the rest": 4}, "shares_within_0.3_eV_of_the_conduction_band_bottom_percent": {"C 2p": 35, "Pd 4d": 23, "N 2p": 19, "Cl 3p": 13, "H 1s": 3, "the rest": 7}, "shares_of_the_highest_filled_state_percent": {"Pd 4d": 65, "C 2p": 7, "N 2p": 7, "Cl 3p": 6, "H 1s": 4, "the rest": 11}, "shares_of_the_lowest_empty_state_percent": {"Pd 4d": 40, "Cl 3p": 20, "N 2p": 16, "C 2p": 7, "H 1s": 6, "the rest": 11}}, "structure": {"cell": {"a": 7.578, "b": 10.366, "c": 10.493, "alpha": 116.05, "beta": 101.31, "gamma": 90.37}, "sites": [["N", "2i", 0.1504, 0.381, 0.2432], ["N", "2i", 0.2804, 0.6336, 0.2368], ["H", "2i", 0.0081, 0.33, 0.3714], ["H", "2i", 0.0912, 0.1809, 0.2391], ["H", "2i", 0.0409, 0.2965, 0.0194], ["H", "2i", 0.1013, 0.741, 0.8151], ["H", "2i", 0.1532, 0.546, 0.0166], ["H", "2i", 0.1907, 0.9585, 0.2652], ["H", "2i", 0.2146, 0.2028, 0.0678], ["H", "2i", 0.1964, 0.7733, 0.5164], ["H", "2i", 0.2715, 0.129, 0.5262], ["H", "2i", 0.2795, 0.9426, 0.7786], ["H", "2i", 0.2992, 0.4448, 0.456], ["H", "2i", 0.3089, 0.3276, 0.9406], ["H", "2i", 0.3832, 0.3017, 0.3189], ["H", "2i", 0.3892, 0.5894, 0.0543], ["H", "2i", 0.4202, 0.4809, 0.3437], ["H", "2i", 0.449, 0.3903, 0.116], ["H", "2i", 0.4679, 0.2731, 0.7297], ["Pd", "2i", 0.0483, 0.5804, 0.2756], ["C", "2i", 0.0281, 0.281, 0.2605], ["C", "2i", 0.1738, 0.311, 0.0901], ["C", "2i", 0.2824, 0.5442, 0.084], ["C", "2i", 0.3133, 0.39, 0.0567], ["C", "2i", 0.325, 0.4047, 0.3473], ["C", "2i", 0.3226, 0.0202, 0.3125], ["C", "2i", 0.3318, 0.8294, 0.5642], ["C", "2i", 0.3698, 0.1144, 0.4595], ["C", "2i", 0.377, 0.9243, 0.7112], ["C", "2i", 0.4212, 0.7205, 0.3206], ["C", "2i", 0.4505, 0.0011, 0.2292], ["C", "2i", 0.4569, 0.8101, 0.4767], ["Cl", "2i", 0.0491, 0.1997, 0.701], ["Cl", "2i", 0.2323, 0.4853, 0.7027], ["Cl", "2i", 0.3933, 0.8772, 0.0465]], "relaxed_in": "r²SCAN+rVV10", "starting_structure": "a measured one from the Crystallography Open Database"}, "ground_state": {"method": "r²SCAN+rVV10", "program": "our DFT code", "energy_above_hull_meV_per_atom": 196, "magnetic_order": "none"}, "notes_on_the_results": {"notes": ["The remaining notes are on the crystal's structure and ground state.", "Its volume ends 6% smaller than in the measured structure from which it began. The calculation leaves out thermal and zero-point expansion."]}, "run_times": {"this_property": ["Our DFT code, r²SCAN+rVV10 single point with density of states (70 atoms, 36 k-points, 288-point k-mesh for the density of states): 2.2 min on 16 vCPUs (AMD EPYC)."]}}